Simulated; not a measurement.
{"formula": "YCu3S3", "space_group": "P-31m", "property": "spin–orbit splittings at the band edges", "method": {"name": "r²SCAN with spin–orbit coupling", "program": "dft", "known_error": "In our tests on 11 semiconductors with no atom heavier than tellurium, r²SCAN's split-off energies were typically 5% under the measured ones (in Carrier and Wei, arXiv:cond-mat/0403409), while its gaps are usually too narrow, and its spin splittings have had only one test against measurement (Sakano et al., arXiv:1205.3005)."}, "notes": ["The bands, and so the gap, were made self-consistent with spin–orbit coupling, with no atom moved.", "The crystal has an inversion, which with time reversal keeps every level twofold, so no band's spins are split.", "The remaining notes are on the crystal's structure and ground state.", "r²SCAN puts Cu's and Ag's filled d levels too high, so such a compound's gap is typically 0.6 to 1.1 eV too narrow, and can close."], "structure": {"cell": {"a": 6.649, "c": 6.37}, "sites": [["Y", "2c", "1/3", "2/3", 0], ["Cu", "6k", 0.3399, 0, 0.3704], ["S", "6k", 0.3308, 0, 0.7475]], "relaxed_in": "r²SCAN", "starting_structure": "a guess, made by putting other elements into another crystal's structure, and relaxing or resizing it with learned potentials"}, "values": {"r²SCAN_gap_without_the_coupling_eV": 1.54, "r²SCAN_gap_with_the_coupling_eV": 1.53, "valence_top_at": "Γ", "conduction_bottom_at": "L", "valence_spin_splitting_meV": 0, "valence_spin_splitting_coefficient_α_eV_Å": 0, "conduction_spin_splitting_meV": 0, "conduction_spin_splitting_coefficient_α_eV_Å": 0}, "measured": ["Measured on Cu3YS3 (trigonal, P-3): band gap 1.78 eV (conductivity)."], "ground_state": {"method": "r²SCAN", "program": "dft", "energy_above_hull_meV_per_atom": 0, "magnetic_order": "none"}, "notes_on_the_results": {"notes": ["Without the coupling, the valence edge at Γ has three levels within 213 meV. With it, the second pair of levels there lies 14 meV lower than the first, and the third 221 meV lower. The closest fit to one threefold level has a split-off energy of 22 meV. That doesn't count as a value, since unrelated levels can fit so small an energy by chance.", "Without the coupling, the conduction edge isn't a threefold level that lies clear of the other bands, so it gets no split-off energy."]}, "run_times": {"this_property": ["r²SCAN+SOC single point with band energies (14 atoms, 4×4×4 k-mesh, with a search for the band edges over many further k-points): 13 s on 16 vCPUs (AMD EPYC)."]}}